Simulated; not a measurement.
{"formula": "NaBr7", "space_group": "P-1", "property": "effective masses", "method": {"name": "r²SCAN+rVV10 without spin–orbit coupling or phonons, as the bare bands' conductivity masses, averaged over each edge's carriers at 300 K", "program": "The DFT code and BoltzTraP2 26.3.1", "known_error": "In our tests against HSE06 with spin–orbit coupling, r²SCAN's mean masses were 8% off for the electrons of 12 semiconductors and 13% off for the holes of nine, which were mostly too light."}, "notes": ["A carrier's mass is the harmonic mean over directions.", "The distance to the next band is the least at one k-point, among the states within 0.1 eV of the edge.", "Coordinates of k are in the reciprocal axes of the conventional cell.", "The remaining notes are on the crystal's structure and ground state.", "The gap of a halide in r²SCAN+rVV10 is typically 25 to 35% too narrow, by our tests."], "caution": "The crystal's structure or ground state is in some doubt; see the notes after the results.", "values": {"electron_mass_mₑ": 0.89, "electron_masses_by_direction_mₑ": {"at 6° from c": 0.32, "at 13° from the normal to the ac plane": 5.4, "at 27° from [1−10]": 14}, "electron_mass_within_layers_mₑ": 0.63, "electron_density_of_states_mass_mₑ": 2.3, "effective_density_of_conduction_states_at_300_K_per_cm3": 8.8e+19, "conduction_bottom_at": "zone-boundary point k = (0.5, 0, −0.5)", "distance_to_the_next_conduction_band_eV": 0.07, "hole_mass_mₑ": 1.8, "hole_masses_by_direction_mₑ": {"at 15° from c": 1.3, "at 23° from b": 1.5, "at 5° from the normal to the bc plane": 5.5}, "hole_mass_within_layers_mₑ": 1.9, "hole_density_of_states_mass_mₑ": 2.0, "effective_density_of_valence_states_at_300_K_per_cm3": 7.2e+19, "valence_top_at": "zone-boundary point k = (0, 0.5, 0)", "distance_to_the_next_valence_band_eV": 0.06}, "structure": {"cell": {"a": 8.923, "b": 8.171, "c": 8.467, "alpha": 98.64, "beta": 116.14, "gamma": 105.75}, "sites": [["Na", "2i", 0.2465, 0.4657, 0.2945], ["Br", "2i", 0.0333, 0.7849, 0.582], ["Br", "2i", -0.0333, 0.3058, 0.748], ["Br", "2i", 0.042, 0.8806, 0.8721], ["Br", "2i", 0.2799, 0.5654, -0.0476], ["Br", "2i", 0.4924, 0.2812, 0.3012], ["Br", "2i", 0.5745, 0.8313, 0.1517], ["Br", "2i", 0.4368, 0.2002, 0.5479]], "relaxed_in": "r²SCAN+rVV10", "starting_structure": "a calculated one from the Open Quantum Materials Database"}, "ground_state": {"method": "r²SCAN+rVV10", "program": "dft", "energy_above_hull_meV_per_atom": 32, "magnetic_order": "none"}, "notes_on_the_results": {"notes": ["The remaining notes are on the crystal's structure and ground state.", "The crystal's relaxation moved far from the starting structure.", "Started from a learned potential's guess instead, DFT relaxes the crystal into another form, with space group P-1 and 31.72 Å³ per atom, which is 4 meV per atom lower."]}, "run_times": {"this_property": ["r²SCAN+rVV10 single point with band energies, 5 runs (16 atoms, 3×3×3 k-mesh): from 6 s (bands at 62 k-points) to 55 s (bands at 320 k-points) on 16 vCPUs, summing to 2.2 min.", "BoltzTraP2, band interpolation and Boltzmann transport (16 atoms, 8 bands, 570 irreducible k-points): 10 s on 4 vCPUs (AMD EPYC).", "Together these used 36 vCPU-minutes."]}}